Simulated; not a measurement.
{"what": "Modifying a surface, as before an etch: added N, on bare Rh(111)", "coverage": "12 N atoms in the cell, which is 16.1 per nm², or 1 for each (1×1) cell of the unreconstructed face", "series": "The coverage changes, through 1, 3, 4, 6, 9 and 12 in the cell.", "method": "Plane-wave PAW DFT in our DFT code, with a smooth cutoff centred on 570 eV, a shifted 4×4 mesh, a dipole correction, and Gaussian smearing of 0.2 eV, extrapolated to zero. Slabs and gases were relaxed in r²SCAN+rVV10. RPBE and rev-vdW-DF2 are single points on the r²SCAN+rVV10 structures and lattice, and of those only rev-vdW-DF2 has dispersion. The cell keeps the untreated lattice, so a modified layer can be strained. Energies have no zero-point, thermal or spin–orbit terms, and none is a barrier. Each slab's energy had a search for lower electronic states, spin-polarised ones included. Each gas is the lowest of a few shapes, in each functional's own lowest spin, which needn't be the measured ground state.", "starting_surface": "Rh₆₀, over 74.6 Å². The slab was cut from the bulk crystal, with 5 atomic layers. The lowest 2 are held at the bulk's places.", "search": "Basin hopping with short anneals, on the learned potentials PET-MAD-XS and PET-MAD-S (1.6), which have no spin, tried 20,308 structures, with the added atoms on the surface, in its bonds and beneath it. From the lowest, 200 more were tried on another learned potential. The lowest structures on like materials, at a lower coverage (repeated at other sites) and with other added elements were also tried here, first on a learned potential. The surface's own atoms could move, but none was added or lost. A structure didn't count if a molecule had come off, if two like added atoms had bonded, if one lay among the held atoms, or if it stood over 6 Å above the starting top. DFT calculated 17 of them and relaxed 2, with PET-MAD-S choosing the optimiser's steps. The lowest in this cell needn't be the real surface's form, nor one that it can reach.", "known_errors": "This kind's check against measurements passed for structures, and missed for energies and levels. In r²SCAN+rVV10, 25 bond lengths of adatoms on metals, Si and Ge were off by a mean 1.3% (0.03 Å), and the commonest site was right in all 30 layers, though for I on Ni(100) the lowest structure was a rebuilt one, and not the measured overlayer. It overbound H, O, Cl and I on metals by a mean 12% of the bond to the free atom (0.41 eV in 14 cases, against a mark of 8%), and by 28% in the four with a halogen. On those 14, rev-vdW-DF2 erred by 12% and RPBE by 5%. They take the lowest calculated coverage, which can be below the measured one. In r²SCAN+rVV10, eight changes of a work function, ionisation energy or electron affinity were off by a mean 38% (0.51 eV, against a mark of 25%), and 11 of 12 measured signs were right. The largest error was 87% (2.6 eV), for O on diamond, where the search found a rebuilt layer that the real surface needn't have. Against nine measured enthalpies of reactions among main-group gases, the bare electronic energies were off by a mean 2% (0.16 eV) in r²SCAN+rVV10, 8% in RPBE, 5% in rev-vdW-DF2 and 2% in HSE06. Against four of tungsten's fluorides, which also lack spin–orbit coupling, r²SCAN+rVV10 overbound by a mean 7% (0.9 eV). Removal energies haven't been checked against measurements, and aren't etch rates. They can jump by several eV between coverages, with how well the hole heals. Of about 1,600 whose remaining atoms another calculation also reached, a fifth were over 10% lower with the rest in its lowest known form. RPBE's removal energies can be far below the others'. In one test each on Si, TiN and HfO₂, relaxing the slabs in RPBE at its own volume raised them by 1, 5 and 19% (up to 0.65 eV), which closed under a fifth of that difference. A second search, twice as hard and from another seed, ended over 0.05 eV a cell above or below the first in 3 of 78 plain overlayers, and in 33 of 76 rebuilt layers. Those 33 differed by a median 3% of the mean reaction energy (0.04 eV), and four by over 10%. On the same structures and one k-point, VASP differed from our DFT code by a mean 0.7% in both 173 reaction energies (0.01 eV) and 100 removal energies (0.03 eV). Lower structures can still have been missed. A rebuilt layer's shift of levels depends on the structure that its search ended in, which all the methods share. In 76 such layers a second search moved it by a mean 22% (0.24 eV) in r²SCAN+rVV10, and by up to 2 eV, with a change of sign. It moved 78 plain overlayers' shifts by a mean 4%, and seven of those by 0.05 to 0.5 eV.", "doubts": ["Some of these results are doubtful; see the notes after them."], "lowest_structure_in_r²SCAN+rVV10": "Back bonds broken in the cell: 18. Added atoms that lie beneath a neighbour: 6. Atoms other than H, N, O, S and halogens that lie over 1.2 Å from the starting places that they best match: 2 Rh (up to 1.3 Å).", "reaction_energies_eV (negative is downhill)": [{"reaction": "1/2 N₂(g) → N(surface)", "mean_from_the_starting_surface": {"r²SCAN+rVV10": 0.35, "RPBE": 0.92, "rev-vdW-DF2": 0.44}, "methods_on_its_sign": "they agree", "mean_from_9_to_12_in_the_cell": {"r²SCAN+rVV10": 0.71, "RPBE": 1.32, "rev-vdW-DF2": 0.77}}, {"reaction": "N(g) → N(surface)", "mean_from_the_starting_surface": {"r²SCAN+rVV10": -4.44, "RPBE": -4.14, "rev-vdW-DF2": -4.72}, "methods_on_its_sign": "they agree"}, {"reaction": "NH₃(g) → N(surface) + 3/2 H₂(g)", "mean_from_the_starting_surface": {"r²SCAN+rVV10": 1.34, "RPBE": 1.72, "rev-vdW-DF2": 1.28}, "methods_on_its_sign": "they agree"}], "taking_off_an_atom": {"about": "The energy to take one atom of the surface into the gas, alone or with ligands from within 5 Å. PET-MAD-S ranked up to 12 unlike atoms that have enough within that reach, mostly with only their own and the nearest others, and DFT relaxed what the easiest of those left behind. That had no further search, so each value is an upper bound on its reaction's energy in this cell. A lone atom was taken from a modified site. Bonds and moves are net changes, since a like atom can drop into the hole. Only these products were tried.", "from_this_surface": [{"leaves_as": "Rh(g)", "its_unpaired_electrons_in_r²SCAN+rVV10": 3, "energy_eV": {"r²SCAN+rVV10": 6.72, "RPBE": 5.33, "rev-vdW-DF2": 6.91}, "methods_on_the_sign": "they agree", "bonds_cut": {"Rh–Rh": 9, "Rh–N": 1}, "atoms_tried": 4, "largest_move_of_the_rest_Å": 0.27, "doubts": ["Some of these results are doubtful; see the notes after them."], "notes_on_the_results": {"doubts": ["It's magnetic in r²SCAN+rVV10 (6.5 μB over all atoms) but hardly or not at all in RPBE, so that may be r²SCAN's known excess of magnetism."]}}], "from_the_starting_surface": [{"leaves_as": "Rh(g)", "its_unpaired_electrons_in_r²SCAN+rVV10": 3, "energy_eV": {"r²SCAN+rVV10": 7.18, "RPBE": 6.11, "rev-vdW-DF2": 7.41}, "methods_on_the_sign": "they agree", "bonds_cut": {"Rh–Rh": 9}, "atoms_tried": 1, "largest_move_of_the_rest_Å": 0.04, "doubts": ["Some of these results are doubtful; see the notes after them."], "notes_on_the_results": {"doubts": ["It's magnetic in r²SCAN+rVV10 (10.7 μB over all atoms) but hardly or not at all in RPBE, so that may be r²SCAN's known excess of magnetism.", "In r²SCAN+rVV10 the program warned of: unconfirmed state.", "In RPBE the program warned of: unconfirmed state.", "In rev-vdW-DF2 the program warned of: unconfirmed state."]}}]}, "the_modified_layer": {"about": "All in r²SCAN+rVV10, as means over each group. For the surface's own atoms, two numbers are the values before and after the modification. Bonds are judged by distance. A back bond joins two of the starting surface's atoms, other than H and terminal groups, and counts as broken once it's 25% longer or another atom has gone into it. ICOHP (more negative for a stronger covalent bond, and not a bond energy) and the bond order ICOBI come from our DFT code's own, still provisional projection, and compare only between bonds of the same elements. Bader's charges are left out where their basins are in doubt. Löwdin's depend on the projection, and show only trends.", "added_atoms": [{"atoms": "6 N, bonded to 4 Rh, with at least one of those over 0.6 Å above it", "height_over_those_Å": 0.18, "Bader_charge_e": -0.83, "Löwdin_charge_e": -0.63, "N–Rh": {"length_Å": 1.941, "range_Å": [1.91, 1.98], "ICOHP_eV": -4.15, "ICOBI": 0.56}}, {"atoms": "6 N, bonded to 3 Rh", "height_over_those_Å": 0.99, "Bader_charge_e": -0.71, "Löwdin_charge_e": -0.56, "N–Rh": {"length_Å": 1.898, "ICOHP_eV": -4.93, "ICOBI": 0.75}}], "lowest_and_highest_added_atom_over_the_starting_top_Å": [-0.97, 1.86], "mean_distance_to_the_nearest_like_added_atom_Å": {"N": 3.02}, "the_surface's_atoms": [{"atoms": "12 Rh, bonded to 1 N of the added atoms", "rise_Å": 0.08, "Bader_charge_e": [0.03, 0.2], "change_of_Löwdin_charge_e": 0.12, "size_of_the_Hirshfeld_moment_μB": [0.11, 0.03], "back_bonds_an_atom": {"before": 11.5, "kept": 10.3, "broken": 1.2}, "kept_back_bonds": {"to": "Rh", "length_Å": [2.672, 2.726], "ICOHP_eV": [-1.2, -1.03], "ICOBI": [0.215, 0.188]}}, {"atoms": "6 Rh, bonded to 2 N of the added atoms", "rise_Å": 0.25, "Bader_charge_e": [-0.02, 0.44], "change_of_Löwdin_charge_e": 0.33, "size_of_the_Hirshfeld_moment_μB": [0.2, 0.01], "back_bonds_an_atom": {"before": 10.0, "kept": 9.3, "broken": 0.7}, "kept_back_bonds": {"to": "Rh", "length_Å": [2.671, 2.776], "ICOHP_eV": [-1.24, -0.8], "ICOBI": [0.238, 0.17]}}, {"atoms": "6 Rh, bonded to 3 N of the added atoms", "rise_Å": 1.09, "Bader_charge_e": [-0.05, 0.71], "change_of_Löwdin_charge_e": 0.6, "size_of_the_Hirshfeld_moment_μB": [0.26, 0], "back_bonds_an_atom": {"before": 9.0, "kept": 6.0, "broken": 3.0}, "kept_back_bonds": {"to": "Rh", "length_Å": [2.679, 2.762], "ICOHP_eV": [-1.31, -0.67], "ICOBI": [0.262, 0.176]}}], "broken_back_bonds_in_the_cell": 18, "the_cell's_net_and_summed_absolute_moments_μB": {"before": [8.81, 10.3], "after": [4.93, 6.2], "note": "5.5 of that last sum lies on the held atoms at the slab's back, and not in the modified layer."}}, "levels_eV": {"work_function_before_and_after": {"r²SCAN+rVV10": [5.24, 5.71], "RPBE": [4.99, 5.42], "rev-vdW-DF2": [5.44, 5.83]}, "its_change": {"r²SCAN+rVV10": 0.47, "RPBE": 0.43, "rev-vdW-DF2": 0.39}}, "other_structures": {"others_that_r²SCAN+rVV10_relaxed_to_within_0.01_to_0.2_eV_a_cell": 1}, "structure": {"about": "Relaxed in r²SCAN+rVV10, in Cartesian Å, and without its 36 deepest atoms.", "cell": [[9.279, 0.0, 0.0], [-4.639, 8.036, 0.0], [0.0, 0.0, 28.0]], "added": ["N 3.01 0.15 12.56", "N 5.33 4.17 12.56", "N -1.38 2.68 12.56", "N 0.94 6.70 12.56", "N 1.99 3.45 12.45", "N 4.31 7.47 12.45", "N -1.49 5.46 10.52", "N 5.47 1.44 10.52", "N 3.96 3.98 9.73", "N -3.00 8.00 9.73", "N 1.47 5.42 9.73", "N 8.43 1.40 9.73"], "others": ["Rh 6.08 2.50 12.03", "Rh -0.88 6.51 12.03", "Rh 3.70 3.78 11.67", "Rh -3.26 7.79 11.67", "Rh 8.38 1.07 11.67", "Rh 1.42 5.09 11.67", "Rh 1.42 7.74 11.06", "Rh -0.90 3.72 11.06", "Rh 3.67 1.08 11.06", "Rh 5.99 5.10 11.06", "Rh 3.77 6.52 10.90", "Rh 1.45 2.50 10.90", "Rh 3.07 2.65 8.68", "Rh 5.39 6.67 8.68", "Rh 0.76 3.98 8.68", "Rh 3.08 8.00 8.68", "Rh 0.77 1.34 8.59", "Rh 3.09 5.36 8.59", "Rh 5.42 1.35 8.58", "Rh -1.54 5.37 8.58", "Rh -1.57 2.74 8.56", "Rh 0.75 6.76 8.56", "Rh 3.16 0.01 8.56", "Rh 5.48 4.03 8.56"]}, "notes_on_the_results": {"doubts": ["It's magnetic in r²SCAN+rVV10 (6.2 μB over all atoms) but hardly or not at all in RPBE, so that may be r²SCAN's known excess of magnetism.", "Of the starting surface: It's magnetic in r²SCAN+rVV10 (10.3 μB over all atoms) but hardly or not at all in RPBE, so that may be r²SCAN's known excess of magnetism."]}, "run_times": ["r²SCAN+rVV10 relaxation of the starting surface in our DFT code, with other functionals' single points (60 atoms): 2,460 s on 16 vCPUs (AMD EPYC).", "r²SCAN+rVV10 relaxations of a gas in our DFT code, with other functionals' single points, 5 runs (1 to 4 atoms): 29 to 394 s each on 8 vCPUs (AMD EPYC, Intel Xeon).", "relaxations with the treatment undone, on the learned potential PET-MAD-S (1.6): 30 s on 32 vCPUs (Intel Xeon).", "r²SCAN+rVV10 relaxations of the surfaces that products leave behind, in our DFT code, with other functionals' single points, 2 runs (59 to 71 atoms): 1,596 to 4,359 s each on 32 vCPUs (AMD EPYC).", "basin hopping on the learned potentials PET-MAD-XS and PET-MAD-S (1.6), 2 runs (72 atoms): 1,358 to 1,537 s each on 16 vCPUs (AMD EPYC, Intel Xeon).", "random changes to structures, with no calculation: 10 s on 4 vCPUs (Intel Xeon).", "relaxations with a learned potential, and not DFT, 4 runs (72 atoms): 1 to 42 s each on one shared H100.", "r²SCAN+rVV10 relaxations of a coverage's candidates in our DFT code, with other functionals' single points (72 atoms): 10,458 s on 32 vCPUs (Intel Xeon)."]}